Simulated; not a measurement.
{"formula": "Fe3Si", "space_group": "Fm-3m", "property": "orbital make-up of the electronic states", "method": {"name": "r²SCAN, with Löwdin's projections of the states", "program": "our DFT code", "known_error": "In our tests on 61 crystals, our DFT code and VASP agreed within 0.05 eV on a centre and 1 point on a share nine times in ten, but another choice of orbitals often changes a share by 10 to 60% of itself, and typically moves a centre by 0.1 eV, or by 0.3 for an early metal's d and 0.7 for a metal's p."}, "notes": ["Our DFT code projects the states on free atoms' orbitals, made orthogonal by Löwdin's method, and our own script averages over energy, so counts and shares are approximate.", "A shell's centre is the mean energy of the middle 80% of its filled states, over all its element's atoms, and its marks are the means around their 10% and 90% points. Its count includes its share of the bonds, so a formally empty shell has one too.", "Energies are from the Fermi level, and states are counted down to −12 eV, or −17 for Si 3p. A shell may have gaps between its marks, so its centre is a mean and needn't be a level. Weight in a distant band can pull a mark far out, and the centre too.", "Densities of states are of both spins, and are converged to about 5%, except beside narrow peaks and in dips. Those at the Fermi level are averaged over about 0.1 eV, so beside a steep edge they take in its tail.", "The rest of the states lies in shells that aren't named, such as most elements' outer s, or in no orbital, as between the atoms. Most metals' empty p shells aren't projected on, so their neighbours' counts and shares take in part of that weight.", "The remaining notes are on the crystal's structure and ground state.", "A real form can lie above another if it is made at high pressure or temperature. DFT can also misrank two forms, as r²SCAN puts rutile above anatase, and hcp Co above bcc.", "r²SCAN puts the magnetic metals Cr, Fe and Co too low in energy beside many of their compounds, so one that has been made can seem unstable, most of all where that element is among its competing phases.", "r²SCAN can give a metal moments that are too large, or that the real one lacks, and can choose the wrong order."], "values": {"filled_shells": {"Fe 3d": {"electrons_per_atom": 6.9, "centre_eV": -2.51, "lower_mark_eV": -4.9, "upper_mark_eV": -0.7}, "Si 3p": {"electrons_per_atom": 3.2, "centre_eV": -4.75, "lower_mark_eV": -6.8, "upper_mark_eV": -1.9}}, "states_at_the_fermi_level_per_eV_per_atom": 0.69, "mean_states_per_eV_per_atom_in_ranges_from_the_fermi_level": {"−1.5 to 0 eV": 1.03, "−0.3 to 0 eV": 0.82, "0 to 0.3 eV": 0.65, "0 to 1.5 eV": 0.44}, "shares_at_the_fermi_level_percent": {"Fe 3d": 83, "Si 3p": 8, "the rest": 9}, "states_at_the_fermi_level_per_eV_per_atom_of_its_element": {"Fe 3d": 0.76, "Si 3p": 0.21}}, "structure": {"cell": {"a": 5.621}, "sites": [["Fe", "4a", 0, 0, 0], ["Fe", "8c", 0.25, 0.25, 0.25], ["Si", "4b", 0.5, 0.5, 0.5]], "relaxed_in": "r²SCAN", "starting_structure": "a measured one from the Crystallography Open Database"}, "ground_state": {"method": "r²SCAN", "program": "our DFT code", "energy_above_hull_meV_per_atom": 15, "magnetic_order": "ferromagnetic"}, "notes_on_the_results": {"notes": ["Within 1.5 eV of the Fermi level the density of states, per eV and atom and averaged over about 0.1 eV, is highest (2.09) at −1.40 eV. It stays above half of that from −2.48 to −1.12 eV. Within 1.5 eV of the Fermi level it is lowest (0.18) at +1.10 eV.", "The remaining notes are on the crystal's structure and ground state.", "The crystal lies 15 meV per atom above another structure of this formula, one from our own calculations in space group Pm-3n."]}, "run_times": {"this_property": ["Our DFT code, r²SCAN single point with density of states (4 atoms, 11×11×11 k-mesh, 20×20×20 k-mesh for the density of states, spin-polarised): 15 s on 4 vCPUs (AMD EPYC)."]}}